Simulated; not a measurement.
{"formula": "ScMgPd2Al4", "space_group": "Amm2", "property": "Bader charges", "method": {"name": "r²SCAN, with Bader's analysis of the density", "program": "our DFT code", "known_error": "In our tests on over 100 crystals, our DFT code's and VASP's mean charges of an element differed by 0.01 e in the median, and by about 0.3 e at most, in perchlorates, where our DFT code's match a calculation with all the electrons."}, "notes": ["Sites are numbered by element in the order of the structure's list, and are given only where an element's atoms differ by 0.05 e or more.", "A Bader charge is not an oxidation state: in a salt it's usually smaller, and in an alloy it also counts how the atoms share the space.", "Our own script averages the atoms' charges, and gives any maximum of the density on a bond between two like atoms of a non-metal or metalloid to those atoms.", "Electrons between the atoms, as in an electride, count as an atom's unless the density has a maximum there."], "values": {"mean_charges_e": {"Sc": 1.56, "Mg": 1.59, "Pd": -3.42, "Al": 0.92}, "charges_of_unlike_sites_e": {"Pd1": -3.31, "Pd2": -3.52}, "mean_basin_volumes_Å3": {"Sc": 11.8, "Mg": 6.4, "Pd": 32.9, "Al": 13.4}}, "structure": {"cell": {"a": 6.957, "b": 4.144, "c": 9.542}, "sites": [["Sc", "2a", 0, 0, 0], ["Mg", "2b", 0.5, 0, 0.1401], ["Pd", "2a", 0, 0, 0.2817], ["Pd", "2b", 0.5, 0, 0.8596], ["Al", "4c", 0.1984, 0, 0.7102], ["Al", "4c", 0.3025, 0, 0.4262]], "relaxed_in": "r²SCAN", "starting_structure": "a calculated one from the Open Quantum Materials Database"}, "ground_state": {"method": "r²SCAN", "program": "our DFT code", "energy_above_hull_meV_per_atom": 29, "magnetic_order": "none"}, "run_times": {"this_property": ["Our DFT code, r²SCAN single point with Bader charges (8 atoms, 800 k-points): 51 s on 4 vCPUs (AMD EPYC)."]}}